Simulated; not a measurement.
{"stack_from_the_bottom_up": "MoSi2(110) | about 3 Cl atoms per nm² | MoSi2(110)", "subject": "The electrical resistance and the adhesion of a join that holds foreign atoms, such as an etch, a precursor or the air leaves, as at the floor of a via in a chip's wiring.", "series": ["Conductors on both sides of about 3 Cl atoms per nm² (what changes is the conductor)", "Cl between two crystals of MoSi2(110) (what changes is its amount)", "About 3 foreign atoms per nm² between two crystals of MoSi2(110) (what changes is their element)"], "method": {"structure": "Plane-wave PAW r²SCAN in our DFT code, at 0 K, with a smooth cutoff centred on 450 eV and no spin–orbit coupling. The slab has 131 atoms and 71 Å², with vacuum beyond it and a dipole correction. Its crystals share one plane lattice, at which each bulk was relaxed along the normal. Each lead's outer planes keep that bulk's spacing, and the upper ones move as one block. The rest was relaxed with 12 k-points in the plane and 0.2 eV of Gaussian smearing, without spin.", "search": "The learned potentials PET-MAD-XS and PET-MAD proposed forms, in 1,710 relaxations and short anneals. Those varied each crystal's translation and twin, the foreign atoms' places, those of a compound's unlike atoms, and the number of each lead's atoms at its face (by whole formula units), which come from or go to its bulk. 3 of 4 independent searches ended within 0.01 J/m² of PET-MAD's lowest. r²SCAN relaxed 12 forms, and the lowest that kept both leads' crystals whole is given. The faces, their orientation and the repeat were chosen, and the foreign atoms were kept at the join and from forming a gas's molecules, so their loss wasn't tried.", "resistance": "Landauer transmission at zero bias between two semi-infinite perfect crystals, from plane-wave PAW DFT in our DFT code, in r²SCAN, PBEsol and LAK (the meta-GGA of Lebeda, Aschebrock and Kümmel), all on one structure. The junction's potential comes from a slab of 251 atoms, with about 15 Å or more of each crystal, k-points that span 38 Å or more, a Gaussian smearing of 0.1 eV and no search for lower electronic states. Each crystal's potential comes from a bulk run of its own. The plane waves fade out smoothly around 450 eV in r²SCAN, 390 eV in PBEsol and 570 eV in LAK. The conductance per area, G, is averaged over the electrons' energies at 300 K, with the atoms at rest, and is summed over 709 inequivalent k-points in r²SCAN, which the program refined. With G₁ and G₂ the perfect crystals' ballistic conductances, the specific resistance is 1/G − (1/G₁ + 1/G₂)/2, a formula that takes the arriving electrons' directions to be randomised. 1 fΩ m² is 10⁻¹⁵ Ω m².", "adhesion": "The work of separation is the least that was found for a cut at the join, with the foreign atoms free to take any place on either face, so a fast crack may need more. The leads' atoms only relax after each such move, though that can rebuild a face. None comes from or goes to the bulk on parting, so the faces keep any vacancies of the join. The potentials relaxed 999 partings, and r²SCAN their best 6. Those came from two independent searches, whose works agreed within 0.01 J/m². They tried other places for the foreign atoms only in cuts that ran among them or within about a plane of the nearest, though then from any depth, and only relaxed the other cuts. Each half keeps the stack's plane lattice, and was shaken and relaxed by r²SCAN, with no other search for reconstructions. The energies are single points with 28 k-points and 0.15 eV of smearing, extrapolated to none, each with a search for lower electronic states, which tries other magnetic orders in r²SCAN only. PBEsol and RPBE use r²SCAN's structures, scaled evenly to their own mean volume of the two leads."}, "checks_and_errors": {"resistance": "This method missed its lab check. On sharp joins of 27 pairs of elemental metals, the main method differed from the resistances measured in cold, mostly sputtered multilayers by a factor of 1.8 on average, with 16 too high, and several off by over threefold. A magnet counted by a quarter of the sum of its two spins' resistances. Without the 4 pairs that mix most in those samples the mean factor was 1.6. Where two pairs' measurements differ by over 75%, it ordered them rightly 83% of the time. Through a layer of h-BN it was many orders of magnitude under the one measurement, whose transferred sheet may not have been in clean contact. We found no usable measurement for a conducting liner, a residue or a compound's join. As a second code, SIESTA with TBtrans repeated 88 of our smaller junctions in PBEsol, on the same structures and by the same formula. Of those, 53 had a liner or residue, and 81 were drawn at random. It gave no result on 2 more. It hadn't finished 2 more. Our DFT code's whole resistance differed from SIESTA's by a median 1.9%, and by at most 17%.", "adhesion": "Works of adhesion missed our lab check, on 12 similar pairs, nearly all with Cu. Clean cells at 0 K differed from the measurements, most of which were made hot, by 99% of their size on average (10 too high).", "our_tests_of_these_stacks": "In 12 stacks, longer leads with refined k-points moved the resistance by under 4%, but by 9% through graphene. In eight, denser k-points moved the work by under 1%. The structure is far less sure. Nearly tied forms have differed twofold in resistance. In ten such joins a repeat of 1.6 to 2 times the area, with nearly the same amount, changed the resistance by a median 11% and by up to 33%. It changed the work by a median 11% and by up to 43%, except that the weakest join's doubled. Those changes include any misses of the searches. In 12 drawn at random, a search of twice the effort from another seed ended over 0.01 J/m² lower twice and higher twice, by up to 0.09 J/m² (about 4% of a typical work). ", "limits": "A join with foreign atoms is in the lowest form that was found with the conductors' faces free to rearrange, and not as a process would leave it. Leads of one conductor are aligned or twinned, so their clean join has no ordinary grain boundary and little or no resistance, whereas two conductors' has its own. The repeat is too small for wide islands. Semilocal functionals can make an oxide or a halide conduct too well."}, "layers_in_r²SCAN": {"lower MoSi2": {"crystal": "C11b", "surface_cells": 4, "principal_strains_in_the_plane_percent": [0.0, 0.0], "strain_along_the_normal_percent": 0.0}, "Cl": {"atoms": {"Cl": 2}, "atoms_per_nm2": 2.8, "range_of_their_heights_A": 0.0}, "upper MoSi2": {"crystal": "C11b", "surface_cells": 4, "principal_strains_in_the_plane_percent": [0.0, 0.0], "strain_along_the_normal_percent": 0.0, "least_angle_between_its_closest_rows_and_those_of_the_crystal_below_deg": 0}, "the_conductor's_atoms_at_the_join_beyond_two_perfect_faces": 9}, "resistance": {"by_method": {"r²SCAN": {"specific_resistance_fOhm_m2": 9.46, "conductance_per_fOhm_m2": 0.05461, "perfect_crystal's_ballistic_conductance_per_fOhm_m2": 0.113, "percent_of_channels_reflected": 51.7, "program's_estimate_of_the_k_sum's_error_in_the_conductance_percent": 0.9}, "PBEsol": {"specific_resistance_fOhm_m2": 10.8, "conductance_per_fOhm_m2": 0.05247, "perfect_crystal's_ballistic_conductance_per_fOhm_m2": 0.121, "percent_of_channels_reflected": 56.7, "program's_estimate_of_the_k_sum's_error_in_the_conductance_percent": 1.0}, "LAK": {"specific_resistance_fOhm_m2": 8.68, "conductance_per_fOhm_m2": 0.05471, "perfect_crystal's_ballistic_conductance_per_fOhm_m2": 0.104, "percent_of_channels_reflected": 47.5, "program's_estimate_of_the_k_sum's_error_in_the_conductance_percent": 0.9}}, "range_across_methods_as_percent_of_their_mean": 22.1, "what_it_adds_to_a_via_of_10_by_10_nm_in_r²SCAN_ohm": 94.6}, "adhesion": {"the weakest cut": {"work_of_separation_J_m2": {"r²SCAN": 2.53, "PBEsol": 3.0, "RPBE": 2.05}, "Cl_atoms_on_each_half": {"lower": 0, "upper": 2}, "outer_layers_of_each_relaxed_half_ending_at_its_face": {"lower": "8 Si + 4 Mo / 8 Si + 4 Mo", "upper": "8 Si + 4 Mo / 6 Si + 3 Mo / 2 Cl"}, "work_functions_of_the_parted_faces_in_r²SCAN_eV": {"lower half": 4.12, "upper half": 4.77}}}, "other_low_forms": [{"r²SCAN_energy_over_the_given_form_J_m2": 0.001, "the_conductor's_atoms_at_the_join_beyond_two_perfect_faces": -3, "r²SCAN_specific_resistance_fOhm_m2": 9.43, "doubts": ["Some of these results are doubtful; see the notes after them."], "notes_on_the_results": {"doubts": ["In r²SCAN: a crystal has few channels. "]}}, {"r²SCAN_energy_over_the_given_form_J_m2": 0.089, "r²SCAN_specific_resistance_fOhm_m2": 5.76, "doubts": ["Some of these results are doubtful; see the notes after them."], "notes_on_the_results": {"doubts": ["In r²SCAN: a crystal has few channels. "]}}], "with_copper_for_comparison": {"Cu(111) | about 3 Cl atoms per nm² | Cu(111)": {"specific_resistance_fOhm_m2": {"r²SCAN": 0.393, "PBEsol": 0.374, "LAK": 0.411}, "work_of_separation_J_m2": {"r²SCAN": 1.85, "PBEsol": 2.05, "RPBE": 1.1}}}, "bonds_and_charges_in_r²SCAN": {"Cl": {"its_atoms": {"Cl": {"atoms": 2, "mean_bader_charge_e": -0.82}}, "their_neighbours": {"Cl-Si": {"shortest_A": 2.38, "within_2.56_A": {"for_each_atom": 2.0, "mean_A": 2.38}}, "Cl-Cl": {"shortest_A": 3.32}, "Cl-Mo": {"shortest_A": 2.47, "within_2.96_A": {"for_each_atom": 2.0, "mean_A": 2.48}}}, "the_leads'_atoms_that_it_touches_beyond_that_range": {"Si": {"atoms": 4, "mean_bader_charge_e": 0.16}, "Mo": {"atoms": 4, "mean_bader_charge_e": 0.33}}}, "the leads' deeper relaxed planes": {"lower MoSi2": {"Si": {"atoms": 16, "mean_bader_charge_e": -0.08}, "Mo": {"atoms": 8, "mean_bader_charge_e": 0.16}}, "upper MoSi2": {"Mo": {"atoms": 8, "mean_bader_charge_e": 0.16}, "Si": {"atoms": 16, "mean_bader_charge_e": -0.08}}}, "net_bader_charge_e_per_nm2": {"Cl": -2.3}}, "notes": ["From the bottom up, the repeat's layers of atoms around the Cl are 8 Si + 4 Mo / 6 Si + 3 Mo + 2 Cl / 8 Si + 4 Mo, with 2.3 and 2.3 Å between their mean heights. The plane there that the fewest bonds between the leads' atoms cross has 75% as many as in the lower crystal, counting a bond as fading from 2.68 to 3.0 Å.", "On parting, 1 Si of the leads moved by over 1 Å (up to 2.8), and the work includes whatever that rebuilding gains.", "In r²SCAN, PBEsol and LAK: a crystal has few channels. ", "r²SCAN found moments of up to 0.2 μB in the upper half, counting the slab's far faces. The other methods' single points lost them, so those moments may be an artefact of r²SCAN."], "structure": {"about": "The relaxed slab. Its first 24 atoms and its next 24 are perfect crystal, which the lower and the upper lead continue.", "cell_A": [[9.0347, 0.0, 0.0], [4.4961, 7.8366, 0.0], [0.0, 0.0, 36.0]], "atoms_A": [["Si", 2.268, 1.314, 8.764], ["Si", 9.034, 5.232, 8.764], ["Si", 6.786, 1.314, 8.764], ["Si", 4.516, 5.232, 8.764], ["Si", 9.014, 2.604, 8.764], ["Si", 6.745, 6.523, 8.764], ["Si", 4.497, 2.604, 8.764], ["Si", 11.262, 6.523, 8.764], ["Mo", 0.0, 0.0, 8.764], ["Mo", 6.765, 3.918, 8.764], ["Mo", 4.517, 0.0, 8.764], ["Mo", 2.248, 3.918, 8.764], ["Si", 10.168, 3.273, 6.5], ["Si", 7.899, 7.191, 6.5], ["Si", 5.651, 3.273, 6.5], ["Si", 12.417, 7.191, 6.5], ["Si", 7.88, 4.564, 6.5], ["Si", 1.114, 0.645, 6.5], ["Si", 3.362, 4.564, 6.5], ["Si", 5.632, 0.645, 6.5], ["Mo", 7.9, 1.959, 6.5], ["Mo", 5.631, 5.877, 6.5], ["Mo", 3.383, 1.959, 6.5], ["Mo", 10.148, 5.877, 6.5], ["Mo", 6.765, 3.918, 26.906], ["Mo", -0.001, 0.0, 26.906], ["Mo", 2.247, 3.918, 26.906], ["Mo", 4.517, 0.0, 26.906], ["Si", 6.785, 1.314, 26.906], ["Si", 4.516, 5.232, 26.906], ["Si", 2.268, 1.314, 26.906], ["Si", 9.033, 5.232, 26.906], ["Si", 4.496, 2.605, 26.906], ["Si", 11.261, 6.523, 26.906], ["Si", 9.013, 2.605, 26.906], ["Si", 6.744, 6.523, 26.906], ["Mo", 5.63, 5.877, 29.17], ["Mo", 7.899, 1.959, 29.17], ["Mo", 10.147, 5.877, 29.17], ["Mo", 3.382, 1.959, 29.17], ["Si", 5.65, 3.273, 29.17], ["Si", 12.416, 7.191, 29.17], ["Si", 10.168, 3.273, 29.17], ["Si", 7.898, 7.191, 29.17], ["Si", 3.361, 4.564, 29.17], ["Si", 5.631, 0.645, 29.17], ["Si", 7.879, 4.564, 29.17], ["Si", 1.113, 0.645, 29.17], ["Si", 10.155, 3.265, 15.57], ["Si", 7.882, 7.181, 15.456], ["Si", 5.64, 3.257, 15.552], ["Si", 12.397, 7.19, 15.552], ["Si", 7.877, 4.606, 15.595], ["Si", 1.15, 0.622, 15.595], ["Si", 3.353, 4.558, 15.5], ["Si", 5.58, 0.616, 15.65], ["Mo", 7.894, 1.955, 15.568], ["Mo", 5.6, 5.859, 15.473], ["Mo", 3.379, 1.971, 15.552], ["Mo", 10.157, 5.868, 15.552], ["Si", 9.03, 5.224, 13.298], ["Si", 2.259, 1.314, 13.298], ["Si", 4.515, 5.231, 13.303], ["Si", 6.779, 1.31, 13.317], ["Si", 6.748, 6.525, 13.256], ["Si", 9.008, 2.601, 13.303], ["Si", 11.266, 6.531, 13.287], ["Si", 4.505, 2.603, 13.287], ["Mo", 6.771, 3.919, 13.289], ["Mo", 0.003, 0.005, 13.289], ["Mo", 2.244, 3.916, 13.295], ["Mo", 4.523, 0.003, 13.27], ["Si", 7.903, 7.193, 11.023], ["Si", 10.164, 3.27, 11.027], ["Si", 12.416, 7.19, 11.031], ["Si", 5.65, 3.273, 11.031], ["Si", 1.116, 0.649, 11.028], ["Si", 7.884, 4.563, 11.028], ["Si", 5.635, 0.647, 11.022], ["Si", 3.363, 4.564, 11.031], ["Mo", 5.631, 5.877, 11.02], ["Mo", 7.899, 1.959, 11.026], ["Mo", 10.151, 5.875, 11.022], ["Mo", 3.382, 1.963, 11.022], ["Mo", 5.6, 5.859, 20.197], ["Mo", 7.894, 1.956, 20.102], ["Mo", 10.157, 5.868, 20.118], ["Mo", 3.379, 1.972, 20.118], ["Si", 5.64, 3.257, 20.117], ["Si", 12.397, 7.19, 20.117], ["Si", 10.155, 3.265, 20.099], ["Si", 7.882, 7.181, 20.213], ["Si", 3.353, 4.558, 20.169], ["Si", 5.58, 0.616, 20.02], ["Si", 7.877, 4.606, 20.074], ["Si", 1.15, 0.622, 20.074], ["Mo", 0.003, 0.005, 22.381], ["Mo", 6.771, 3.919, 22.381], ["Mo", 4.522, 0.003, 22.399], ["Mo", 2.244, 3.916, 22.375], ["Si", 4.515, 5.231, 22.366], ["Si", 6.779, 1.31, 22.353], ["Si", 9.029, 5.224, 22.371], ["Si", 2.259, 1.314, 22.371], ["Si", 11.265, 6.531, 22.382], ["Si", 4.505, 2.603, 22.382], ["Si", 6.748, 6.525, 22.414], ["Si", 9.008, 2.601, 22.366], ["Mo", 7.899, 1.959, 24.644], ["Mo", 5.63, 5.877, 24.65], ["Mo", 3.381, 1.963, 24.648], ["Mo", 10.15, 5.875, 24.647], ["Si", 12.415, 7.19, 24.638], ["Si", 5.649, 3.273, 24.639], ["Si", 7.902, 7.193, 24.646], ["Si", 10.164, 3.27, 24.643], ["Si", 5.635, 0.647, 24.648], ["Si", 3.363, 4.564, 24.639], ["Si", 1.115, 0.649, 24.641], ["Si", 7.883, 4.563, 24.641], ["Mo", 6.76, 3.825, 17.835], ["Cl", 4.918, 5.465, 17.835], ["Cl", 7.788, 7.127, 17.835], ["Si", 9.079, 5.129, 17.835], ["Si", 2.201, 1.404, 17.835], ["Mo", 8.951, 0.042, 17.835], ["Si", 4.536, 2.316, 17.835], ["Si", 9.031, 2.614, 17.835], ["Si", 11.031, 6.7, 17.835], ["Si", 6.811, 1.328, 17.835], ["Mo", 11.253, 3.901, 17.835]]}, "run_times": ["r²SCAN relaxation of a bulk crystal, in our DFT code (3 atoms): 11 s on 16 vCPUs (AMD EPYC).", "r²SCAN relaxation of the bulk crystals on their common plane lattice, in our DFT code (3 atoms): 27 s on 16 vCPUs (AMD EPYC).", "search for the stack's forms with the learned potentials PET-MAD-XS and PET-MAD, 4 runs (119 to 131 atoms): 3,130 to 4,087 s each on 16 vCPUs (AMD EPYC).", "r²SCAN relaxation of the stack, in our DFT code, 12 runs (116 to 131 atoms): 240 to 1,337 s each on 16 vCPUs (AMD EPYC, Intel Xeon).", "r²SCAN single point of a strained bulk crystal, in our DFT code (3 atoms): 40 s on 16 vCPUs (AMD EPYC).", "r²SCAN single point, in our DFT code, 3 runs (119 to 131 atoms): 429 to 970 s each on 32 vCPUs (AMD EPYC, Intel Xeon).", "search for the weakest cut with the learned potentials PET-MAD-XS and PET-MAD, 2 runs (131 atoms): 449 to 468 s each on 16 vCPUs (AMD EPYC).", "r²SCAN relaxation of one of the parted halves, in our DFT code, 12 runs (60 to 71 atoms): 43 to 211 s each on 16 vCPUs (AMD EPYC, Intel Xeon).", "r²SCAN single point, in our DFT code, 2 runs (60 to 71 atoms): 461 to 1,025 s each on 16 vCPUs (AMD EPYC, Intel Xeon).", "PBEsol relaxation of a bulk crystal, in our DFT code (3 atoms): 13 s on 16 vCPUs (AMD EPYC).", "PBEsol single point, in our DFT code, 2 runs (60 to 71 atoms): 200 to 497 s each on 16 vCPUs (Intel Xeon).", "RPBE relaxation of a bulk crystal, in our DFT code (3 atoms): 14 s on 16 vCPUs (AMD EPYC).", "RPBE single point, in our DFT code, 2 runs (60 to 71 atoms): 278 to 414 s each on 16 vCPUs (AMD EPYC, Intel Xeon).", "PBEsol single point, in our DFT code (131 atoms): 232 s on 32 vCPUs (AMD EPYC).", "RPBE single point, in our DFT code (131 atoms): 245 s on 32 vCPUs (AMD EPYC).", "r²SCAN transmission in our DFT code, 4 runs (239 to 251 atoms): 872 to 5,139 s each on 32 vCPUs (AMD EPYC, Intel Xeon).", "PBEsol transmission in our DFT code, 2 runs (251 atoms): 729 to 5,897 s each on 32 vCPUs (AMD EPYC).", "LAK transmission in our DFT code (251 atoms): 1,584 s on 32 vCPUs (AMD EPYC).", "LAK transmission in our DFT code (251 atoms): 519 s on one H100.", "r²SCAN transmission in our DFT code, 2 runs (239 to 251 atoms): 354 to 481 s each on one H100."]}